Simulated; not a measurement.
{"formula": "ZnGeTeO6", "space_group": "P312", "property": "orbital make-up of the electronic states", "method": {"name": "r²SCAN, with Löwdin's projections of the states", "program": "our DFT code", "known_error": "In our tests on 61 crystals, our DFT code and VASP agreed within 0.05 eV on a centre and 1 point on a share nine times in ten, but another choice of orbitals often changes a share by 10 to 60% of itself, and typically moves a centre by 0.1 eV, or by 0.3 for an early metal's d and 0.7 for a metal's p."}, "notes": ["Our DFT code projects the states on free atoms' orbitals, made orthogonal by Löwdin's method, and our own script averages over energy, so counts and shares are approximate.", "A shell's centre is the mean energy of the middle 80% of its filled states, over all its element's atoms, and its marks are the means around their 10% and 90% points. Its count includes its share of the bonds, so a formally empty shell has one too.", "What a shell has below the lowest energy that is counted, as in the 2s bands of N, O and F, is left out, so its count can be short.", "In our tests against measurement (in arXiv:1505.05245 and arXiv:2007.11150), r²SCAN put the d states of Zn and Cd 1.6 to 3.2 eV too high.", "Energies are from the valence-band top, and states are counted down to −12 eV, or −17 for Zn 3d, Ge 4s and Te 5s. A shell may have gaps between its marks, so its centre is a mean and needn't be a level. Weight in a distant band can pull a mark far out, and the centre too.", "The shares of the highest filled and the lowest empty state are means over any states that are degenerate with them. Those within 0.3 eV can differ, since a flatter band nearby can outweigh that state.", "These states are calculated without spin–orbit coupling, which would split Te 5p.", "The remaining notes are on the crystal's structure and ground state.", "The gap in r²SCAN is typically 20 to 30% too narrow, by our tests."], "caution": "Some of these results are doubtful; see the notes after them.", "structure": {"cell": {"a": 4.981, "c": 4.516}, "sites": [["Zn", "1a", 0, 0, 0], ["Ge", "1d", "1/3", "2/3", 0.5], ["Te", "1f", "2/3", "1/3", 0.5], ["O", "6l", 0.0047, 0.3598, 0.7306]], "relaxed_in": "r²SCAN", "starting_structure": "a calculated one, made by putting other elements into a structure from the Materials Project or the Crystallography Open Database and relaxing it with the learned potential PET-OMat"}, "values": {"filled_shells": {"Zn 3d": {"electrons_per_atom": 10.0, "centre_eV": -3.83, "lower_mark_eV": -4.8, "upper_mark_eV": -2.2}, "Ge 4s": {"electrons_per_atom": 0.6, "centre_eV": -7.56, "lower_mark_eV": -9.9, "upper_mark_eV": -5.9}, "Ge 4p": {"electrons_per_atom": 0.9, "centre_eV": -4.48, "lower_mark_eV": -6.1, "upper_mark_eV": -2.4}, "Te 5s": {"electrons_per_atom": 0.7, "centre_eV": -9.56, "lower_mark_eV": -10.1, "upper_mark_eV": -7.4}, "Te 5p": {"electrons_per_atom": 1.2, "centre_eV": -5.26, "lower_mark_eV": -6.2, "upper_mark_eV": -3.0}, "O 2p": {"electrons_per_atom": 5.0, "centre_eV": -2.55, "lower_mark_eV": -6.3, "upper_mark_eV": -0.4}}, "shares_within_0.3_eV_of_the_valence_band_top_percent": {"O 2p": 96, "Zn 3d": 3, "the rest": 1}, "shares_within_0.3_eV_of_the_conduction_band_bottom_percent": {"Te 5s": 21, "O 2p": 21, "Ge 4s": 10, "the rest": 48}, "shares_of_the_highest_filled_state_percent": {"O 2p": 97, "Zn 3d": 2, "the rest": 1}, "shares_of_the_lowest_empty_state_percent": {"Te 5s": 21, "O 2p": 16, "Ge 4s": 10, "the rest": 52}}, "ground_state": {"method": "r²SCAN", "program": "our DFT code", "energy_above_hull_meV_per_atom": 9, "magnetic_order": "none"}, "notes_on_the_results": {"notes": ["The rest of the states lies in shells that aren't named, such as most elements' outer s, or in no orbital, as between the atoms. At the conduction-band bottom it is so large that the named shells are a poor description. Most metals' empty p shells aren't projected on, so their neighbours' counts and shares take in part of that weight."]}, "run_times": {"this_property": ["Our DFT code, r²SCAN single point with density of states (9 atoms, 6×6×6 k-mesh, 2,028-point k-mesh for the density of states): 8 s on 16 vCPUs (AMD EPYC)."]}}